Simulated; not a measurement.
{"material": "amorphous Be₀.₅Hf₀.₅O₀.₉₁N₀.₃₉ on monolayer MoS₂", "family": "amorphous insulators on monolayer channels", "design": {"channel": "MoS2", "host": "Hf", "guest": "Be", "share": 0.5, "nitrogen": 0.3}, "what": "band alignment of amorphous Be₀.₅Hf₀.₅O₀.₉₁N₀.₃₉ and monolayer MoS₂, as the mean of 16 stacks", "method": "A stack is periodic, with one perfect trigonal prismatic sheet of 12 formula units between the two faces of a film of the insulator. The film was melted and quenched alone by the learned potential PET-MAD, with every mass set to 25 u, and four hydrogens on each face, which extra anions balance (two H₂O in an oxide). Restraints kept it within 21 Å, the anions apart, and each hydrogen on an anion near its face. That potential, with D3's dispersion, laid the sheet on the film and set the stack's height. Then r²SCAN+rVV10 relaxed its atoms for up to about eight steps at Γ, and r²SCAN at one other k-point lined up the sheet and the film's middle by the potentials at their atoms. The insulator's edges are medians over 6 cells of the glass alone, which PET-MAD quenched and r²SCAN relaxed. They are from PBE0 with 1/ε∞ of exact exchange, in one snapshot of PET-MAD's zero-point and 300 K vibrations. The sheet is cut from the 2H crystal, as r²SCAN+rVV10 relaxes that. Its edges are the free sheet's in HSE06, each moved as spin–orbit coupling moves r²SCAN's. The code is our DFT code, but for the crystal, the spin–orbit shifts and the glass's ε∞, which are VASP's. The optical permittivity is from r²SCAN in VASP.", "check_against_measurements": {"summary": "This method failed its check, against 20 barriers for holes by photoemission on MoS₂ and WS₂ of one or more layers. A change of insulator was 1.31 eV off (root mean square), where 0.5 was allowed and predicting no change gives 1.28. The values were 1.0 eV off, and the worst, one each of TiO₂ and ZnO, 2.5 eV. Three changes of channel on silica were 0.95 eV off, against 0.57. Six conduction edges by internal photoemission were from 0.4 eV too low to 1.4 eV too high. These figures are from before hydrogen was tethered to the anions in the melt. The channel's gap, which the barrier for electrons subtracts, is unchecked, as are the density, the permittivity and the bonds.", "properties": {}}, "caveats": ["The barriers rest on the dipoles of the film's faces, which the potential and the assumed amount of hydrogen set, and the standard errors leave that out. The potential feels no long-range field, and nothing keeps a film unpolarised. So a stack's barriers are for the film's middle, between faces whose own can differ by 2 eV. An insulator that is grown on a sheet may meet it quite differently, and its screening of the sheet's gap isn't included.", "A stack has a gap if r²SCAN gives it over 0.3 eV at its one k-point. The others are averaged in, and the mean is unsound if they are the majority.", "By our own rule, a cell is partly crystallised if its cations' strongest Bragg peak is over half a perfect crystal's. Glassy ones have 0.15 to 0.4 of it, and some lie between.", "The hybrid's gaps of these glasses can miss those of real films by about 2 eV either way. Silica's is 9.9 eV against a measured 8.9 (Afanas'ev and Stesmans, 2000).", "The quick quench leaves defects in some films, such as molecules of water, or silicon with under four anions."], "against_photoemission": "This very pair wasn't compared. In the check's Hf₀.₆₄Al₀.₃₆O₁.₈₂ on multilayer MoS₂, the barrier for holes is 0.34 eV below one group's measured value. In the check's HfO₂ on multilayer MoS₂, the barrier for holes is 0.19 eV above the median of 2 series of measurements (whose values span 0.2 eV). Nitrogen moves the valence edge, and this design may miss by another amount.", "percent_of_stacks_with_a_gap": 100.0, "channel_gap_ev": 2.088, "values": {"electron_barrier_ev": 2.311, "hole_barrier_ev": 0.383, "insulator_gap_ev": 4.783, "density_g_cm3": 7.289, "optical_permittivity": 4.401}, "standard_errors_of_sampling": {"electron_barrier_ev": 0.137, "hole_barrier_ev": 0.087, "insulator_gap_ev": 0.12, "density_g_cm3": 0.093, "optical_permittivity": 0.043}, "standard_deviation_between_stacks_ev": 0.292, "with_the_glass_edges_from": {"r2scan": {"electron_barrier_ev": 1.796, "hole_barrier_ev": -0.341}, "hse06": {"electron_barrier_ev": 2.1, "hole_barrier_ev": 0.22}, "dielectric_dependent_pbe0_at_rest": {"electron_barrier_ev": 2.403, "hole_barrier_ev": 0.459}}, "partly_crystallised_but_counted_with_the_rest": {"stacks": "0 of 16", "cells_of_the_glass": "0 of 6"}, "estimate_for_four_sheets": {"how": "No such stack was calculated. Four free sheets' edges are placed by the potentials at their outermost sheet's atoms, in the monolayer's line-up. They are from a 6×6 k-mesh, which can widen the gap by about 0.1 eV.", "electron_barrier_ev": 2.319, "hole_barrier_ev": 0.923, "channel_gap_ev": 1.541}, "definitions": "The barrier for holes is the channel's valence edge less the insulator's, and that for electrons is the insulator's conduction edge less the channel's. By our own rule, the glass's valence edge passes over one filled level for every 20 anions, which in oxides usually puts it 0.2 to 0.7 eV under the highest, and with nitrogen can put it further. Its conduction edge passes over up to as many empty levels that are spread over fewer than ten atoms.", "run_times": ["r²SCAN and HSE06 on the channel in our DFT code, 2 runs (3 to 12 atoms): 8 to 30 s each on 16 vCPUs (AMD EPYC, Intel Xeon).", "melt, quench and vibrations of the glass with PET-MAD, 6 runs (120 atoms): 2,384 to 2,789 s each on 4 vCPUs (AMD EPYC).", "r²SCAN relaxation of the glass in our DFT code, 6 runs (120 atoms): 161 to 2,088 s each on 16 vCPUs (AMD EPYC, Intel Xeon).", "levels of the glass in our DFT code, once with HSE06 and twice with dielectric-dependent PBE0, 6 runs (120 atoms): 482 to 999 s each on 16 vCPUs (AMD EPYC, Intel Xeon).", "melt and quench of the film with PET-MAD, 16 runs (145 atoms): 2,393 to 2,933 s each on 4 vCPUs (AMD EPYC).", "relaxation of the sheet on the film with PET-MAD and D3, 16 runs (181 atoms): 491 to 1,113 s each on 4 vCPUs (AMD EPYC).", "r²SCAN+rVV10 relaxation of the stack in our DFT code, 16 runs (181 atoms): 78 to 226 s each on 16 vCPUs (AMD EPYC, Intel Xeon)."]}